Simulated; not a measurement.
{"property": "charge levels of a point defect", "host": "cuprite Cu₂O", "formula": "Cu2O", "space_group": "Pn-3m", "defect": "an interstitial H", "symbol": "H_i", "method": "The defects' values and the gaps are calculated by DFT, and not measured. The main ones are the hybrid HSE06's, with r²SCAN's beside them where those were obtained. The program is the DFT code, a plane-wave PAW code, at 420 eV, with one mean-value k-point in each supercell. In every functional the cell is held at r²SCAN's lattice, and the host's sites and the distances between them are r²SCAN's. At each charge r²SCAN relaxed many starts in the small cell (sites, bonds made or broken, spins and random moves), and the best of those in the main cell. HSE06 then relaxed the best few at the charges that might be stable, with further starts where a carrier might settle on one atom. Charged cells have Kumagai and Oba's correction (Phys. Rev. B 89, 195205), by our own code, with the static permittivity. Band edges are the perfect crystal's in the same functional, a hybrid's from a coarse mesh plus r²SCAN's change to a fine one, and they aren't shifted to the measured gap. As a check of the size, r²SCAN's lowest structures were relaxed again in the large cell. There is no spin–orbit coupling, dispersion term or vibrational energy. Each run's spin is collinear and fixed. Open shells with no net spin were tried only on dangling bonds in a covalent crystal, or where some moments had turned over by themselves. Holes on separate anions were mostly tried only with parallel spins, so their net spin is undecided.", "known_error": "Against 60 measured levels of pairs, most of them in Si and none a deep one in an oxide, this method's HSE06 missed by 0.09 eV on average and by at most 0.42, so close levels or spins may be in the wrong order, and 14 of the 60 came out metastable or at or beyond a band's edge. Against 18 measured binding energies HSE06 missed by 0.21 eV on average and by at most 0.74, nearly always binding too strongly. Other functionals' values weren't checked against measurements. Levels in wide-gap oxides and nitrides are probably less sure, since they move with the share of exact exchange. The large cell moved about 95% of r²SCAN's levels and bindings by 0.09 eV or less, though it tends to move a layered host's further. Searching 61 defects again, with three times the random moves, found a lower state in HSE06 for 5 of them, by 0.2 to 0.5 eV, and at 7 of 183 stable charges.", "definitions": "Each charge has the lowest sites, shape and spin that were found for it, so a level may join states on unlike sites. Levels are thermodynamic. Stable charges, structures and unlabelled values are HSE06's. A level at or just beyond an edge is of a localised state, and may lie inside the real gap, above all where HSE06's is too narrow. Another functional's values are for the same charges, from its own valence band, and may lie outside its own gap. They're left out where no such state was obtained in it, or its lowest isn't counted. A state isn't counted if a carrier has over 30% of its weight spread on the far half of the atoms, so shallow, hydrogen-like levels are missing, and such a donor or acceptor shows as charged across the gap. Nor is one in which the host breaks down at an extreme charge, by joining its anions with more holes than the parts bring or by further atoms leaving their sites, though most that have a milder charge's shape do count, as do most pairs with v_O at +2. Such states weren't searched in full. A state's energy is its cell's less the perfect cell's, with its electrons exchanged at the valence band's top and no reservoir for its atoms. Its nearest atoms are in Å from its middle. An atom's moment is the spin in its share of the cell, which can be a neighbour's dangling bond's. A small v is a vacancy.", "notes_with_values_in_HSE06_unless_they_name_another_method": ["Some of these results are doubtful; see the notes after them."], "band_gap_eV": {"HSE06": 2.03, "r2SCAN": 0.79}, "stable_charges_in_HSE06": [1, 0, -1], "charge_transition_levels": [{"transition": "(+1/0)", "above_valence_band_eV": {"HSE06": 0.7, "r2SCAN": 0.11, "r2SCAN_in_the_large_cell": 0.11}, "below_conduction_band_in_HSE06_eV": 1.33}, {"transition": "(0/-1)", "above_valence_band_eV": {"HSE06": 1.55, "r2SCAN": 0.84, "r2SCAN_in_the_large_cell": 0.87}, "below_conduction_band_in_HSE06_eV": 0.48}], "states": [{"method": "HSE06", "charge": 1, "stable_for_fermi_levels_eV": [0.0, 0.7], "net_spin_μB": 0, "structure": "One Cu lies between the sites, with 2 O at 1.85 to 1.94 Å, 1 H at 2.32 Å and 5 Cu at 2.40 to 2.54 Å. One H lies between the sites, with 1 O at 0.97 Å. A 2-fold site of Cu is empty, 1.82 Å from the Cu and 0.65 Å from the H. Those two atoms are 2.32 Å apart.", "energy_eV": {"HSE06": -15.249}, "of_which_Kumagai_Oba_correction_eV": 0.192, "nearest_atoms": ["Cu 1.37 -0.02 0.00", "H -0.94 0.15 -0.14", "O -1.41 0.75 -0.75", "O 0.47 -1.15 1.15", "O 2.70 0.98 -0.98", "Cu 1.83 -0.05 -2.35", "Cu 1.82 2.34 0.05", "Cu -2.52 -0.23 -1.92", "Cu -2.52 1.94 0.22", "Cu 1.55 -2.43 0.27", "Cu 1.53 -0.24 2.43", "Cu -0.35 1.86 -1.86", "Cu 3.91 -0.06 0.05"], "next_state_found": {"method": "HSE06", "higher_by_eV": {"HSE06": 0.08}, "net_spin_μB": 0, "structure": "One H lies between the sites, with 1 O at 0.97 Å. Of the host's other atoms, these have drawn together: Cu–Cu from 3.00 to 2.41 Å and Cu–Cu from 3.00 to 2.44 Å. Of the host's other atoms, these have drawn apart: O–Cu from 1.84 to 2.54 Å."}}, {"method": "HSE06", "charge": 0, "stable_for_fermi_levels_eV": [0.7, 1.55], "net_spin_μB": 1, "structure": "One H lies between the sites, with 4 Cu at 1.81 to 1.82 Å. Its largest moments, in μB, are 0.17 on Cu, 0.17 on Cu, 0.16 on Cu, 0.16 on Cu and 0.14 on H.", "energy_eV": {"HSE06": -14.553}, "of_which_Kumagai_Oba_correction_eV": 0, "nearest_atoms": ["H 0.00 0.00 0.00", "Cu -0.99 -1.15 -0.99", "Cu -0.99 1.15 0.99", "Cu 0.99 -1.16 0.99", "Cu 0.99 1.16 -0.99", "O 0.00 2.41 0.00", "O -0.01 -2.41 0.00"], "next_state_found": {"method": "HSE06", "higher_by_eV": {"HSE06": 0.57}, "net_spin_μB": 1, "structure": "One H lies between the sites, with 1 O at 0.98 Å. Of the host's other atoms, these have drawn together: Cu–Cu from 3.00 to 2.45 Å, Cu–Cu from 3.00 to 2.50 Å and Cu–Cu from 3.00 to 2.50 Å. Of the host's other atoms, these have drawn apart: O–Cu from 1.84 to 2.77 Å. Its largest moments, in μB, are 0.12 on Cu and 0.12 on Cu."}}, {"method": "HSE06", "charge": -1, "stable_for_fermi_levels_eV": [1.55, 2.03], "net_spin_μB": 0, "structure": "One Cu lies 0.95 Å from a 4-fold site of O, with 1 O at 1.83 Å, 1 H at 2.27 Å and 3 Cu at 2.33 to 2.42 Å. One O lies between the sites, with 1 H at 0.98 Å and 3 Cu at 1.83 to 2.23 Å. One H lies between the sites, with 1 O at 0.98 Å. A 2-fold site of Cu is empty, 1.02 Å from the Cu, 1.08 Å from the O and 1.26 Å from the H. Of the host's other atoms, these have drawn together: Cu–Cu from 3.00 to 2.47 Å, Cu–Cu from 3.00 to 2.49 Å and Cu–Cu from 3.00 to 2.45 Å.", "energy_eV": {"HSE06": -13.0}, "of_which_Kumagai_Oba_correction_eV": 0.198, "nearest_atoms": ["Cu -0.24 1.15 -0.41", "O -0.27 -0.67 -0.18", "H 0.41 -0.81 0.51", "O 1.54 -1.07 1.59", "Cu -2.01 -1.97 0.09", "Cu 0.06 -1.94 -1.98", "Cu 2.41 -1.93 0.24", "Cu 0.26 -2.01 2.48", "Cu -0.30 2.74 -2.12", "Cu -2.00 2.70 -0.36", "Cu -1.99 0.92 -2.07"], "next_state_found": {"method": "HSE06", "higher_by_eV": {"HSE06": 0.04}, "net_spin_μB": 0, "structure": "One H lies between the sites, with 4 Cu at 1.79 to 1.81 Å."}}], "search": {"charges_tried": [-3, -2, -1, 0, 1], "r2SCAN_relaxations_in_the_small_cell": 306, "r2SCAN_relaxations_in_the_main_cell": 26, "HSE06_relaxations": 11}, "host_crystal": {"lattice": "relaxed in r²SCAN", "primitive_cell_Å": ["4.2457 0.0000 0.0000", "0.0000 4.2457 0.0000", "0.0000 0.0000 4.2457"], "atoms_Å": ["Cu 0.0000 0.0000 0.0000", "Cu 0.0000 2.1228 2.1228", "Cu 2.1228 2.1228 0.0000", "Cu 2.1228 0.0000 2.1228", "O 1.0614 1.0614 1.0614", "O 3.1842 3.1842 3.1842"], "static_permittivity_in_r2SCAN_xx_yy_zz": [9.2, 9.2, 9.2], "supercells": {"small": {"atoms": 72, "nearest_image_Å": 10.4}, "main": {"atoms": 120, "nearest_image_Å": 12.7, "matrix": [[-2, 1, 2], [2, -2, 1], [2, 1, 2]], "k_point": [0.23, -0.23, 0.25]}, "large": {"atoms": 240, "nearest_image_Å": 15.9}}}, "notes_on_the_results": {"notes_with_values_in_HSE06_unless_they_name_another_method": ["H_i(-1) has more of the host's atoms off their sites than at +1, so its further carriers may be held by the rearranged host as much as by the defect."]}, "run_times": ["search of many r²SCAN relaxations, four at a time, in the small cell, 5 runs (73 atoms): 1,026 to 2,668 s each on 16 vCPUs (AMD EPYC).", "r²SCAN relaxation, in the main cell, 27 runs: 57 to 237 s each on 8 vCPUs (AMD EPYC).", "HSE06 band edges, in the primitive cell (6 atoms): 10 s on 32 vCPUs (AMD EPYC).", "r²SCAN band edges, in the primitive cell, 2 runs (6 atoms): 4 to 7 s each on 32 vCPUs (AMD EPYC).", "HSE06 relaxation, in the main cell, 12 runs: 5 to 19 s each on one H100.", "r²SCAN relaxation, in the large cell, 4 runs: 5 to 8 s each on one H100."]}